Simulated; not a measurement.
{"subject": "a clean grain boundary", "material": "Ag (fcc)", "boundary": "Σ3 (441)/(225)[1-10] asymmetric tilt boundary", "method": "Plane-wave PAW DFT in our DFT code, at 0 K, without vibrations or spin–orbit coupling. The cell is a periodic bicrystal of 76 atoms, with two equivalent boundaries about 14 Å apart. r²SCAN relaxed its atoms (to 0.01 eV/Å, from a shaken start in place of the program's test for saddles) and its third vector, with the other two held at r²SCAN's bulk lattice. The boundary's energy is the bicrystal's excess over the perfect crystal, on the same k-points in the plane. The work of separation is the energy to part one boundary into two faces in the same repeat, so it has no plastic work and no larger reconstruction. The faces are as the cut leaves them, and may keep part of the boundary. r²SCAN relaxed the faces on a coarser mesh, and their energy is on the bicrystal's. The values in PBEsol and RPBE are single points on r²SCAN's structures, scaled evenly to each method's own bulk volume. The bicrystal's mesh has 72 k-points, a Gaussian smearing of 0.15 eV is extrapolated to none, and the smooth cutoff's middle is 450 eV in r²SCAN, 450 eV in PBEsol and 450 eV in RPBE. The search for lower electronic states was on for these energies.", "search": "Potentials only proposed the structures. 2,736 trials, many with annealing, varied the grains' slide and the boundary's number of atoms, in repeats of up to 2 coincidence cells. Most ran on the learned potential NEP89, and the learned potential PET-MAD ranked the best. The first two searches, which were independent, ended on the same energy. r²SCAN relaxed 4 candidates, and this is the lowest that ended soundly, or the simplest within 0.003 J/m² plus 0.7% of it. The cut is the weakest that the potential found among 62 flat and wavy ones, with the two weakest compared in r²SCAN.", "lab_check": "This sort missed its lab check, of clean boundaries in metals. The median of three of our higher-energy boundaries stood for a polycrystal. The energies were measured hot, and ours are at 0 K. Works of separation are unchecked.", "our_tests": "These are of samples from all our crystals. Of 62 boundaries searched again, about three times as long and from other seeds, 4 fell by 3 to 5% in energy and no other by over 1%. In 30, grains 1.7 times as thick changed the energy by 1.3% on average (at most 6.5%), and the excess volume by 0.03 Å (10% of its mean). Relaxing 13 again, with no symmetry and the program's own tolerances and test for saddles, left 12 within 0.5%, while one grain of the other transformed. On six, VASP's r²SCAN was within 3% of our DFT code's in the work of separation, and in the energy within 4%, or 0.003 J/m² for a twin of 0.02.", "doubts": ["Some of these results are doubtful; see the notes after them."], "geometry": {"disorientation_deg": 60.0, "lower_grain's_directions": {"x": "[1-10]", "y": "[11-8]"}, "r²SCAN_lattice_constants_A": [4.105, 4.105, 4.105], "in_series": ["the misorientation of the (111) twin, on other planes through [1-10], at 25.2° (the plane's inclination to (111))"]}, "boundary_energy_J_m2": {"r²SCAN": 0.212, "PBEsol": 0.252, "RPBE": 0.17}, "work_of_separation_J_m2": {"r²SCAN": 1.91, "PBEsol": 2.1, "RPBE": 1.14}, "agreement": "The methods agree on the sign of the boundary's energy, and span 39% of r²SCAN's value. The methods agree on the sign of the work of separation, and span 50% of r²SCAN's value.", "r²SCAN_plain_faces": {"about": "r²SCAN relaxed the perfect crystal's slab, 14 Å thick or more and in its smallest repeat, at the flat cut on this plane that the potential found weakest. Where the grains' planes differ, it's the mean of their two slabs. The work to those faces is the work of that cleaving less the boundary's energy.", "work_of_cleaving_the_perfect_crystal_J_m2": 2.11, "work_of_separation_to_those_faces_J_m2": 1.9}, "r²SCAN_form": {"about": "A bond joins atoms within 3.5 Å. An atom is disturbed if its nearest shells, of twelve or more atoms, lie, as a root mean square, over a tenth of the shortest bond from their places in either grain. A hole's radius is the distance from its middle to the nearest nucleus. Counts are for one boundary.", "excess_volume_A3_per_A2": 0.13, "repeat_in_coincidence_cells": 1, "repeat's_area_A2": 48.4, "the_boundary's_plane_is": "no mirror or glide plane", "disturbed_atoms_per_nm2": 22.7, "net_bonds_missing_per_nm2": 4.1, "bonds_cut_in_separation_per_nm2": 45.5, "shortest_distances_A": {"bicrystal": {"Ag–Ag": 2.79}, "bulk": {"Ag–Ag": 2.9}}, "roomiest_hole's_radius_A": {"bicrystal": 2.18, "bulk": 2.05}}, "r²SCAN_sites": {"about": "The 12 most disturbed of the boundary's unlike sites, and then the bulk's.", "columns": ["element", "height_over_the_boundary_A", "in_each_repeat", "bonds", "shortest_bond_A", "mean_bond_A", "voronoi_volume_A3", "bader_charge_e"], "rows": [["Ag", 1.43, 1, 12, 2.83, 2.89, 17.0, -0.01], ["Ag", 0.33, 1, 12, 2.83, 2.9, 17.1, -0.01], ["Ag", 0.94, 1, 11, 2.79, 2.9, 18.0, 0.0], ["Ag", -0.24, 1, 11, 2.79, 2.89, 17.8, 0.0], ["Ag", 2.57, 1, 11, 2.81, 2.86, 17.3, -0.01], ["Ag", -0.76, 1, 12, 2.82, 2.9, 17.1, -0.01], ["Ag", -1.64, 1, 13, 2.9, 3.02, 18.8, 0.01], ["Ag", -0.66, 1, 12, 2.79, 2.99, 18.6, 0.01], ["Ag", -1.8, 1, 11, 2.82, 2.86, 17.0, -0.01], ["Ag", -2.8, 1, 11, 2.82, 2.86, 17.1, -0.01], ["Ag", 0.45, 1, 12, 2.83, 2.97, 18.2, 0.01], ["Ag", -3.65, 1, 12, 2.85, 2.93, 17.8, -0.01], ["Ag", "bulk", null, 12, 2.9, 2.9, 17.3, 0.0]]}, "r²SCAN_other_forms": [{"repeat_in_coincidence_cells": 1, "boundary_energy_J_m2": 0.218, "excess_volume_A3_per_A2": 0.18}, {"repeat_in_coincidence_cells": 1, "boundary_energy_J_m2": 0.22, "excess_volume_A3_per_A2": 0.13}], "r²SCAN_structure": {"about": "The relaxed bicrystal, in Cartesian Å. One boundary lies at z = 13.71, and the other at about -1.", "cell": [[2.903, 0.0, 0.0], [0.0, 16.675, 0.0], [0.0, 2.405, 27.413]], "atoms": ["Ag 0.73 8.38 0.03", "Ag 0.73 4.27 0.67", "Ag 0.73 16.58 0.92", "Ag 2.18 10.56 1.08", "Ag 2.18 6.50 1.77", "Ag 0.73 12.77 2.07", "Ag 2.18 2.28 2.30", "Ag 0.73 8.76 2.85", "Ag 2.18 15.07 2.92", "Ag 0.73 4.59 3.47", "Ag 2.18 11.05 3.90", "Ag 0.73 0.57 4.07", "Ag 2.18 6.91 4.57", "Ag 0.73 13.36 4.87", "Ag 2.18 2.80 5.21", "Ag 0.73 9.25 5.63", "Ag 2.18 15.58 5.93", "Ag 0.73 5.08 6.29", "Ag 2.18 11.59 6.68", "Ag 0.73 1.10 7.05", "Ag 2.18 7.43 7.34", "Ag 0.73 13.87 7.77", "Ag 2.18 3.31 8.11", "Ag 0.73 9.77 8.41", "Ag 2.18 16.11 8.91", "Ag 0.73 5.62 9.08", "Ag 2.18 12.08 9.51", "Ag 0.73 1.61 10.06", "Ag 2.18 7.91 10.13", "Ag 0.73 14.40 10.68", "Ag 2.18 3.90 10.91", "Ag 0.73 10.17 11.21", "Ag 0.73 6.11 11.90", "Ag 2.18 16.77 12.06", "Ag 2.18 12.41 12.31", "Ag 2.18 8.29 12.95", "Ag 0.73 2.76 13.05", "Ag 0.73 14.61 13.46", "Ag 0.73 10.47 14.03", "Ag 2.18 5.22 14.16", "Ag 0.73 17.14 14.64", "Ag 2.18 12.64 15.14", "Ag 0.73 7.60 15.29", "Ag 2.18 2.78 15.62", "Ag 0.73 14.79 16.27", "Ag 2.18 9.91 16.43", "Ag 0.73 5.09 16.68", "Ag 2.18 17.04 17.20", "Ag 0.73 12.18 17.59", "Ag 2.18 7.38 17.79", "Ag 0.73 2.62 18.19", "Ag 2.18 14.46 18.71", "Ag 0.73 9.66 18.94", "Ag 2.18 4.89 19.20", "Ag 0.73 16.74 19.70", "Ag 2.18 11.92 20.08", "Ag 0.73 7.16 20.31", "Ag 2.18 2.34 20.69", "Ag 0.73 14.19 21.19", "Ag 2.18 9.42 21.45", "Ag 0.73 4.62 21.68", "Ag 2.18 16.46 22.21", "Ag 0.73 11.70 22.60", "Ag 2.18 6.90 22.81", "Ag 0.73 2.04 23.19", "Ag 2.18 13.99 23.71", "Ag 0.73 9.17 23.96", "Ag 2.18 4.29 24.12", "Ag 0.73 16.30 24.77", "Ag 2.18 11.48 25.10", "Ag 0.73 6.44 25.25", "Ag 2.18 18.61 25.75", "Ag 0.73 13.86 26.23", "Ag 2.18 8.61 26.36", "Ag 2.18 4.47 26.93", "Ag 2.18 16.32 27.34"]}, "notes_on_the_results": {"doubts": ["So small an energy is sensitive to the k-points. "]}, "run_times": ["search for the boundary's low forms, on the learned potential NEP89 (in LAMMPS) and the learned potential PET-MAD, 2 runs: 383 to 769 s each on 16 vCPUs (AMD EPYC).", "r²SCAN relaxation of the bulk, in our DFT code (1 atoms): 17 s on 16 vCPUs (AMD EPYC).", "r²SCAN relaxation of one form of the boundary, with single points of it and of the perfect crystal, in our DFT code, 4 runs (75 to 76 atoms): 244 to 474 s each on 16 vCPUs (AMD EPYC).", "r²SCAN single points of the bicrystal and the perfect crystal, in our DFT code (76 atoms): 1,149 s on 16 vCPUs (Intel Xeon).", "search for the weakest cut, on the learned potential PET-MAD (76 atoms): 81 s on 16 vCPUs (Intel Xeon).", "r²SCAN relaxation and single point of the cleaved cell, in our DFT code, 4 runs (40 to 76 atoms): 248 to 1,504 s each on 16 vCPUs (Intel Xeon).", "PBEsol relaxation of the bulk, in our DFT code (1 atoms): 20 s on 16 vCPUs (AMD EPYC).", "PBEsol single points of the bicrystal and the perfect crystal, in our DFT code (76 atoms): 410 s on 16 vCPUs (Intel Xeon).", "PBEsol single point of the cleaved cell, in our DFT code (76 atoms): 644 s on 16 vCPUs (Intel Xeon).", "RPBE relaxation of the bulk, in our DFT code (1 atoms): 13 s on 16 vCPUs (AMD EPYC).", "RPBE single points of the bicrystal and the perfect crystal, in our DFT code (76 atoms): 36 s on one H100.", "RPBE single point of the cleaved cell, in our DFT code (76 atoms): 602 s on 16 vCPUs (Intel Xeon).", "r²SCAN single points of the bicrystal and the perfect crystal, in our DFT code, 2 runs (75 to 76 atoms): 54 to 91 s each on one H100.", "search for the perfect crystal's weakest flat cut, on the learned potential PET-MAD (40 atoms): 26 s on 8 vCPUs (Intel Xeon)."]}